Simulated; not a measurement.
{"material": "Pm-3m ScAl₃(111) on Fm-3m Pt(111)", "family": "joints between two conductors", "design": {"substrate": "Pt", "film": "ScAl3", "fit": 1}, "method": "One abrupt interface between two stoichiometric slabs in vacuum, at 0 K, with the film strained to the substrate. Indices are on the axes of each space group's standard setting. Each crystal was relaxed beforehand in r²SCAN+rVV10 in VASP. The learned potential PET-MAD ranked its faces and endings, and with D3 chose the arrangement, and but for magnetic metals and some other magnets set the film's thinning and inner displacements and each slab's far face, which DFT holds as they are. r²SCAN+rVV10 in our DFT code (PAW, 480 eV, dipole correction) relaxed up to 6 Å on each side of the interface, and the same atoms of each slab alone, for up to three pairs of endings. The values are those of the pair with the highest work of separation less the cost of its two cuts, which is the potential's less what the bare slabs gain in DFT.", "check_against_measurements": {"summary": "The works were compared with published values for 30 pairs. The 6 pairs of solid elements, whose values rest on estimated surface energies, were 0.27 J/m² off (root mean square), but the 24 of a metal on a carbide, nitride or boride, mostly measured as liquid drops and then raised by 28% (the median by which the solid metals' calculated surface energies exceed their liquids' measured surface tensions), were 1.3 J/m² too high on average, and their differences hardly beat predicting none (1.15 against 1.26 J/m²). The work functions of 41 faces, nearly all of elements, were 0.31 eV off, and 0.11 eV too low on average. Works between other compounds, and the distance, are unchecked. About a fifth of the library was added after this comparison: most of its magnets, ordered alloys and semimetals, every crystal of over 24 atoms, and those with Pr, Nd or a noble gas.", "properties": {"work of separation": {"bar": "missed, with an error in a change of 1.18 J/m², against a bar of 0.45 and 1.44 for predicting no change", "least_change_taken_as_resolved": "1.45 J/m²"}, "contact potential": {"bar": "missed, with an error in a change of 0.41 eV, against a bar of 0.30 and 0.82 for predicting no change", "least_change_taken_as_resolved": "0.45 eV"}}}, "warnings": ["Nothing tests how far the two crystals would react in time, or whether this interface could be grown. Other faces, endings or oxygen contents can give very different values."], "substrate": {"formula": "Pt", "space_group": "Fm-3m", "lattice_lengths_A": [3.935, 3.935, 3.935], "face": "(111)", "cells_in_the_ending": 1, "outer_planes_before_relaxing": "Pt, Pt at 2.3 Å", "bare_work_function_eV": 5.86}, "film": {"formula": "ScAl3", "space_group": "Pm-3m", "lattice_lengths_A": [4.079, 4.079, 4.079], "face": "(111)", "cells_in_the_ending": 1, "outer_planes_before_relaxing": "ScAl₃, ScAl₃ at 2.4 Å", "on_the_relaxed_bare_face": "each element's outermost atom lies at a depth of 0.0 Å for Al and 0.2 Å for Sc", "note": "The lattice lengths are the unstrained crystal's, and the bare levels the strained film's.", "bare_work_function_eV": 4.37}, "fit": "3 cells of ScAl₃(111) on 13 of Pt(111), with [1-21] along [3-41], in 87.2 Å² and 138 atoms; the film is strained by +0.4% and +0.4% in the plane and +0.0% along its normal", "values": {"work_of_separation_J_per_m2": 4.71, "shortest_distance_across_A": 2.36, "contact_potential_eV": -1.48}, "standard_errors": {}, "definitions": {"work_of_separation_J_per_m2": "The energy to part the interface into two relaxed slabs, with the film still strained.", "shortest_distance_across_A": "The shortest distance between an atom of the substrate and one of the film.", "contact_potential_eV": "The film's work function less the substrate's, on the bare faces that join."}, "search": ["the learned potential PET-MAD, with D3's dispersion, relaxed 32 placings, and has a work of separation of 4.76 J/m² for this one", "ScAl₃ ends, before relaxing and in one cell of its face, in ScAl₃, ScAl₃ at 2.4 Å"], "other_endings": [], "bonding": "shortest distance across 2.36 Å (Al–Pt, the film's atom first); contacts within 1.17 times their covalent radii and 0.7 Å of both atoms' shortest: Al–Pt 25.2 per nm² at 2.36–2.88 Å, Sc–Pt 8.0 per nm² at 2.49–2.83 Å", "structure": {"cell_A": [[-2.783, 9.64, 0.0], [-6.957, -7.23, 0.0], [0.0, 0.0, 38.4]], "symbols": "Pt Pt Pt Pt Pt Pt Pt Pt Pt Pt Pt Pt Pt Pt Pt Pt Pt Pt Pt Pt Pt Pt Pt Pt Pt Pt Pt Pt Pt Pt Pt Pt Pt Pt Pt Pt Pt Pt Pt Pt Pt Pt Pt Pt Pt Pt Pt Pt Pt Pt Pt Pt Pt Pt Pt Pt Pt Pt Pt Pt Pt Pt Pt Pt Pt Pt Pt Pt Pt Pt Pt Pt Pt Pt Pt Pt Pt Pt Sc Al Al Al Sc Al Al Al Sc Al Al Al Sc Al Al Al Sc Al Al Al Sc Al Al Al Sc Al Al Al Sc Al Al Al Sc Al Al Al Sc Al Al Al Sc Al Al Al Sc Al Al Al Sc Al Al Al Sc Al Al Al Sc Al Al Al", "substrate_atoms": 78, "positions_from_the_learned_potential_A": [[-4.17, -4.01, 7.68], [-5.56, -3.21, 9.98], [-5.57, 4.82, 12.23], [-4.17, -4.02, 14.5], [-5.58, -3.22, 16.76], [-5.63, -4.8, 19.14], [-5.56, -1.6, 7.68], [-6.96, -0.8, 9.98], [-4.17, -2.41, 12.23], [-5.56, -1.62, 14.45], [-6.98, -0.82, 16.67], [-7.04, -2.36, 19.08], [-6.96, 0.81, 7.68], [-8.35, 1.61, 9.98], [-5.57, 0.0, 12.23], [-6.95, 0.82, 14.46], [-8.33, 1.65, 16.76], [-8.23, 0.12, 19.09], [-2.78, -1.6, 7.68], [-4.17, -0.8, 9.98], [-4.17, 7.23, 12.23], [-2.75, -1.62, 14.48], [-4.08, -0.86, 16.69], [-4.23, -2.51, 19.17], [-4.17, 0.81, 7.68], [-5.56, 1.61, 9.98], [-2.78, 0.0, 12.23], [-4.16, 0.8, 14.46], [-5.54, 1.63, 16.71], [-5.5, -0.1, 18.78], [-5.56, 3.22, 7.68], [-6.96, 4.02, 9.98], [-4.17, 2.41, 12.23], [-5.56, 3.23, 14.5], [-6.95, 4.03, 16.81], [-6.82, 2.44, 19.17], [-1.39, 0.81, 7.68], [-2.78, 1.61, 9.98], [-0.0, 0.0, 12.23], [-1.39, 0.8, 14.49], [-2.77, 1.58, 16.81], [-2.77, -0.15, 19.27], [-2.78, 3.22, 7.68], [-4.17, 4.02, 9.98], [-1.39, 2.41, 12.23], [-2.79, 3.21, 14.5], [-4.15, 4.01, 16.85], [-4.13, 2.29, 19.19], [-4.17, 5.63, 7.68], [-5.56, 6.43, 9.98], [-2.78, 4.82, 12.23], [-4.17, 5.62, 14.5], [-5.54, 6.4, 16.82], [-5.52, 4.8, 19.23], [-8.35, 3.22, 7.68], [-6.96, -5.62, 9.98], [-6.96, 2.41, 12.23], [-8.35, 3.23, 14.48], [-6.97, -5.61, 16.8], [-9.69, 2.46, 19.18], [-6.96, -4.01, 7.68], [-1.39, 4.02, 9.98], [-5.57, -4.82, 12.23], [-6.96, -4.02, 14.48], [-1.42, 3.99, 16.78], [-1.46, 2.42, 19.21], [-8.35, -1.6, 7.68], [-2.78, 6.43, 9.98], [-6.96, -2.41, 12.23], [-8.36, -1.61, 14.48], [-2.78, 6.44, 16.8], [-2.78, 4.91, 19.23], [-2.78, 8.04, 7.68], [-1.39, -0.8, 9.98], [-8.35, 0.0, 12.23], [-2.77, 8.03, 14.49], [-1.35, -0.79, 16.81], [-4.12, 7.23, 19.15], [-3.42, 2.64, 30.63], [-6.92, -0.99, 30.72], [-7.6, -3.77, 30.71], [-2.7, 5.44, 30.71], [-4.34, 5.85, 28.26], [-2.25, 3.85, 28.32], [-8.51, -0.59, 28.32], [-5.05, 3.04, 28.32], [-8.06, -2.19, 25.94], [-4.58, 1.43, 25.95], [-3.88, 4.24, 25.94], [-1.8, 2.23, 25.95], [-3.46, 2.66, 23.61], [-6.88, -1.0, 23.58], [-7.57, -3.79, 23.6], [-2.69, 5.42, 23.63], [-4.31, 5.83, 21.36], [-2.17, 3.75, 21.25], [-8.47, -0.87, 21.24], [-5.27, 3.12, 21.18], [-4.81, -2.98, 30.63], [-1.35, 0.61, 30.72], [-4.82, 7.48, 30.71], [-4.09, -0.18, 30.71], [-5.74, 0.23, 28.26], [-3.64, -1.77, 28.32], [-2.95, 1.02, 28.32], [-6.45, -2.58, 28.32], [-2.49, -0.58, 25.94], [-5.97, -4.19, 25.95], [-5.27, -1.38, 25.94], [-5.97, 6.25, 25.95], [-4.77, -3.0, 23.63], [-1.36, 0.64, 23.59], [-4.82, 7.49, 23.6], [-4.13, -0.14, 23.58], [-5.81, 0.32, 21.23], [-3.58, -1.59, 21.29], [-2.99, 1.23, 21.21], [-6.24, -2.61, 21.29], [-8.98, 1.03, 30.63], [-5.52, 4.63, 30.72], [-6.21, 1.86, 30.71], [-8.26, 3.83, 30.71], [-7.13, -5.39, 28.26], [-7.82, 2.24, 28.32], [-7.12, 5.03, 28.32], [-3.66, 8.67, 28.32], [-6.66, 3.44, 25.94], [-3.18, 7.05, 25.95], [-9.45, 2.64, 25.94], [-7.36, 0.62, 25.95], [-9.01, 0.99, 23.58], [-5.53, 4.63, 23.6], [-6.24, 1.82, 23.59], [-8.26, 3.8, 23.6], [-7.05, -5.43, 21.32], [-8.09, 1.96, 21.11], [-4.3, -4.45, 21.15], [-1.0, -0.97, 21.17]], "relaxed_positions_A": [[-4.17, -4.01, 7.68], [-5.56, -3.21, 9.98], [-5.57, 4.82, 12.23], [-4.17, -3.98, 14.49], [-5.58, -3.16, 16.73], [-5.63, -4.76, 19.09], [-5.56, -1.6, 7.68], [-6.96, -0.8, 9.98], [-4.17, -2.41, 12.23], [-5.56, -1.58, 14.45], [-6.98, -0.77, 16.65], [-7.03, -2.31, 19.07], [-6.96, 0.81, 7.68], [-8.35, 1.61, 9.98], [-5.57, 0.0, 12.23], [-6.96, 0.85, 14.45], [-8.34, 1.7, 16.73], [-8.23, 0.16, 19.04], [-2.78, -1.6, 7.68], [-4.17, -0.8, 9.98], [-4.17, 7.23, 12.23], [-2.75, -1.6, 14.46], [-4.08, -0.82, 16.67], [-4.23, -2.47, 19.12], [-4.17, 0.81, 7.68], [-5.56, 1.61, 9.98], [-2.78, 0.0, 12.23], [-4.17, 0.83, 14.46], [-5.55, 1.67, 16.7], [-5.5, -0.05, 18.76], [-5.56, 3.22, 7.68], [-6.96, 4.02, 9.98], [-4.17, 2.41, 12.23], [-5.57, 3.26, 14.49], [-6.96, 4.07, 16.78], [-6.81, 2.47, 19.15], [-1.39, 0.81, 7.68], [-2.78, 1.61, 9.98], [0.0, 0.0, 12.23], [-1.39, 0.83, 14.48], [-2.79, 1.63, 16.77], [-2.76, -0.12, 19.24], [-2.78, 3.22, 7.68], [-4.17, 4.02, 9.98], [-1.39, 2.41, 12.23], [-2.8, 3.23, 14.49], [-4.17, 4.05, 16.83], [-4.12, 2.32, 19.17], [-4.17, 5.63, 7.68], [-5.56, 6.43, 9.98], [-2.78, 4.82, 12.23], [-4.17, 5.63, 14.5], [-5.55, 6.43, 16.79], [-5.53, 4.83, 19.18], [-8.35, 3.22, 7.68], [-6.96, -5.62, 9.98], [-6.96, 2.41, 12.23], [-8.35, 3.26, 14.47], [-6.97, -5.56, 16.76], [-9.67, 2.5, 19.14], [-6.96, -4.01, 7.68], [-1.39, 4.02, 9.98], [-5.57, -4.82, 12.23], [-6.97, -3.99, 14.47], [-1.42, 4.05, 16.76], [-1.45, 2.46, 19.14], [-8.35, -1.6, 7.68], [-2.78, 6.43, 9.98], [-6.96, -2.41, 12.23], [-8.37, -1.59, 14.47], [-2.78, 6.48, 16.77], [-2.79, 4.94, 19.17], [-2.78, 8.04, 7.68], [-1.39, -0.8, 9.98], [-8.35, 0.0, 12.23], [-2.78, 8.06, 14.48], [-1.37, -0.74, 16.78], [-4.11, 7.27, 19.1], [-3.46, 2.67, 30.64], [-6.96, -0.96, 30.72], [-7.64, -3.74, 30.71], [-2.74, 5.47, 30.72], [-4.39, 5.88, 28.26], [-2.29, 3.88, 28.32], [-8.56, -0.56, 28.32], [-5.1, 3.07, 28.32], [-8.1, -2.16, 25.95], [-4.62, 1.46, 25.95], [-3.92, 4.27, 25.94], [-1.84, 2.26, 25.95], [-3.49, 2.68, 23.59], [-6.92, -0.96, 23.58], [-7.61, -3.76, 23.6], [-2.74, 5.45, 23.61], [-4.35, 5.87, 21.34], [-2.25, 3.77, 21.21], [-8.54, -0.79, 21.21], [-5.24, 3.14, 21.17], [-4.85, -2.95, 30.64], [-1.39, 0.64, 30.72], [-4.86, 7.51, 30.71], [-4.13, -0.15, 30.72], [-5.78, 0.26, 28.26], [-3.68, -1.74, 28.32], [-2.99, 1.05, 28.32], [-6.49, -2.55, 28.32], [-2.53, -0.55, 25.95], [-6.01, -4.16, 25.95], [-5.31, -1.35, 25.94], [-6.01, 6.28, 25.95], [-4.82, -2.97, 23.6], [-1.38, 0.66, 23.59], [-4.85, 7.51, 23.6], [-4.17, -0.12, 23.56], [-5.85, 0.33, 21.2], [-3.61, -1.6, 21.26], [-3.02, 1.23, 21.21], [-6.31, -2.58, 21.3], [-9.03, 1.06, 30.64], [-5.57, 4.66, 30.72], [-6.25, 1.89, 30.71], [-8.3, 3.86, 30.72], [-7.17, -5.37, 28.26], [-7.86, 2.27, 28.32], [-7.16, 5.06, 28.32], [-3.7, 8.69, 28.32], [-6.71, 3.47, 25.95], [-3.23, 7.08, 25.95], [-9.49, 2.66, 25.94], [-7.41, 0.65, 25.95], [-9.05, 1.03, 23.57], [-5.55, 4.66, 23.6], [-6.27, 1.85, 23.58], [-8.3, 3.84, 23.58], [-7.1, -5.38, 21.31], [-8.08, 2.06, 21.13], [-4.33, -4.42, 21.13], [-0.97, -0.95, 21.14]], "largest_force_eV_per_A": 0.016}, "run_times": ["structure search with the learned potential PET-MAD and D3 (138 atoms): 144 s on 16 vCPUs (AMD EPYC).", "r²SCAN+rVV10 relaxation of a slab in our DFT code, 3 runs (60 to 138 atoms): 42 to 438 s each on 16 vCPUs (AMD EPYC, Intel Xeon).", "r²SCAN+rVV10 single point of a slab in our DFT code, 3 runs (60 to 138 atoms): 54 to 326 s each on 16 vCPUs (Intel Xeon)."]}